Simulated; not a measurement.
{"formula": "C12H18N8O6", "space_group": "P-1", "property": "electric field gradients and quadrupole couplings", "method": {"name": "r²SCAN+rVV10", "program": "dft", "known_error": "In our tests on 74 crystals, 83 quadrupole couplings of various elements lay typically 10% from the measured ones, and within 25% four times in five, though small ones can be far off."}, "notes": ["The gradients are for atoms at rest. Vzz is the tensor's principal value of largest size. A coupling is the size of eQVzz/h, for the isotope's tabulated quadrupole moment Q (Stone, IAEA, INDC(NDS)-0833, 2021). A site's number counts its element's sites in the structure's order.", "Our tests had no ²H, and no ¹⁴N in a molecule. Where water or a CH₃, NH₃ or NH₄ group turns, a measured coupling is an average, and can be far smaller.", "The remaining notes are on the crystal's structure and ground state.", "In a crystal of molecules, the gap in r²SCAN+rVV10 was typically 35 to 45% narrower than by G₀W₀ in our tests."], "caution": "Some of these results are doubtful; see the notes after them.", "values": {"sites": {"C1": {"Vzz_1e21_V_per_m2": -0.64, "asymmetry": 0.78}, "C2": {"Vzz_1e21_V_per_m2": 4.57, "asymmetry": 0.47}, "C3": {"Vzz_1e21_V_per_m2": 3.63, "asymmetry": 0.3}, "C4": {"Vzz_1e21_V_per_m2": 1.98, "asymmetry": 0.12}, "C5": {"Vzz_1e21_V_per_m2": -1.96, "asymmetry": 0.99}, "C6": {"Vzz_1e21_V_per_m2": -4.08, "asymmetry": 0.94}, "H1": {"Vzz_1e21_V_per_m2": 2.72, "asymmetry": 0.02, "isotope": "2H", "quadrupole_coupling_size_MHz": 0.188, "highest_NQR_line_MHz": 0.142}, "H2": {"Vzz_1e21_V_per_m2": 2.73, "asymmetry": 0.05, "isotope": "2H", "quadrupole_coupling_size_MHz": 0.188, "highest_NQR_line_MHz": 0.144}, "H3": {"Vzz_1e21_V_per_m2": 2.76, "asymmetry": 0.03, "isotope": "2H", "quadrupole_coupling_size_MHz": 0.191, "highest_NQR_line_MHz": 0.145}, "H4": {"Vzz_1e21_V_per_m2": 2.66, "asymmetry": 0.07, "isotope": "2H", "quadrupole_coupling_size_MHz": 0.184, "highest_NQR_line_MHz": 0.141}, "H5": {"Vzz_1e21_V_per_m2": 2.63, "asymmetry": 0.04, "isotope": "2H", "quadrupole_coupling_size_MHz": 0.181, "highest_NQR_line_MHz": 0.138}, "H6": {"Vzz_1e21_V_per_m2": 2.1, "asymmetry": 0.25, "isotope": "2H", "quadrupole_coupling_size_MHz": 0.145, "highest_NQR_line_MHz": 0.118}, "H7": {"Vzz_1e21_V_per_m2": 2.95, "asymmetry": 0.07, "isotope": "2H", "quadrupole_coupling_size_MHz": 0.204, "highest_NQR_line_MHz": 0.156}, "H8": {"Vzz_1e21_V_per_m2": 2.64, "asymmetry": 0.07, "isotope": "2H", "quadrupole_coupling_size_MHz": 0.183, "highest_NQR_line_MHz": 0.14}, "H9": {"Vzz_1e21_V_per_m2": 2.9, "asymmetry": 0.24, "isotope": "2H", "quadrupole_coupling_size_MHz": 0.201, "highest_NQR_line_MHz": 0.163}, "O1": {"Vzz_1e21_V_per_m2": 20.9, "asymmetry": 0.99, "isotope": "17O", "quadrupole_coupling_size_MHz": 12.9, "highest_NQR_line_MHz": 3.43}, "O2": {"Vzz_1e21_V_per_m2": 21.9, "asymmetry": 0.65, "isotope": "17O", "quadrupole_coupling_size_MHz": 13.6, "highest_NQR_line_MHz": 3.81}, "O3": {"Vzz_1e21_V_per_m2": 21.5, "asymmetry": 0.82, "isotope": "17O", "quadrupole_coupling_size_MHz": 13.3, "highest_NQR_line_MHz": 3.63}, "N1": {"Vzz_1e21_V_per_m2": 0.45, "asymmetry": 0.2, "Vzz_axis": "at 80° to its shortest bond (to O)", "isotope": "14N", "quadrupole_coupling_size_MHz": 0.221, "highest_NQR_line_MHz": 0.177}, "N2": {"Vzz_1e21_V_per_m2": -8.69, "asymmetry": 0.1, "Vzz_axis": "at 55° to its shortest bond (to C)", "isotope": "14N", "quadrupole_coupling_size_MHz": 4.3, "highest_NQR_line_MHz": 3.33}, "N3": {"Vzz_1e21_V_per_m2": -7.47, "asymmetry": 0.4, "Vzz_axis": "at 88° to the line to its nearest atom, an H", "isotope": "14N", "quadrupole_coupling_size_MHz": 3.69, "highest_NQR_line_MHz": 3.14}, "N4": {"Vzz_1e21_V_per_m2": 3.67, "asymmetry": 0.97, "isotope": "14N", "quadrupole_coupling_size_MHz": 1.81, "highest_NQR_line_MHz": 1.8}}}, "structure": {"cell": {"a": 4.637, "b": 7.476, "c": 12.053, "alpha": 99.75, "beta": 97.39, "gamma": 110.19}, "sites": [["C", "2i", 0.0345, 0.4143, 0.016], ["C", "2i", 0.189, 0.2092, 0.2579], ["C", "2i", 0.2571, 0.7723, 0.0101], ["C", "2i", 0.3496, 0.2591, 0.3719], ["C", "2i", 0.3778, 0.9702, 0.2073], ["C", "2i", 0.473, 0.8462, 0.6005], ["H", "2i", 0.0436, 0.2881, 0.2328], ["H", "2i", 0.1343, 0.45, 0.1079], ["H", "2i", 0.2088, 0.3875, 0.9695], ["H", "2i", 0.1972, 0.892, 0.9874], ["H", "2i", 0.3322, 0.8203, 0.516], ["H", "2i", 0.3289, 0.0712, 0.6604], ["H", "2i", 0.3293, 0.3727, 0.435], ["H", "2i", 0.4281, 0.7495, 0.9604], ["H", "2i", 0.468, 0.2465, 0.8379], ["O", "2i", 0.0644, 0.5775, 0.3529], ["O", "2i", 0.0999, 0.1844, 0.613], ["O", "2i", 0.2962, 0.4063, 0.7743], ["N", "2i", 0.1107, 0.3396, 0.6786], ["N", "2i", 0.1993, 0.069, 0.177], ["N", "2i", 0.4107, 0.832, 0.1311], ["N", "2i", 0.4619, 0.989, 0.6822]], "relaxed_in": "r²SCAN+rVV10", "starting_structure": "a measured one from the Crystallography Open Database"}, "ground_state": {"method": "r²SCAN+rVV10", "program": "dft", "energy_above_hull_meV_per_atom": 352, "magnetic_order": "none"}, "notes_on_the_results": {"notes": ["By Löwdin's projections, N2's p orbital along the axis of Vzz holds 1.60 electrons, and the two across it 1.17 each on average; N3's p orbital along the axis of Vzz holds 1.59 electrons, and the two across it 1.24 each on average; N4's p orbital along the axis of Vzz holds 1.18 electrons, and the two across it 1.40 each on average. These counts move charge from anions to cations, so they compare only between sites with like neighbours, and to about 0.03 electron. In our tests such counts followed large changes of a gradient, but not always those of about 10%.", "Where the asymmetry is near 1, Vzz's sign and axis say little.", "The remaining notes are on the crystal's structure and ground state.", "Its volume ends 8% smaller than in the measured structure from which it began. The calculation leaves out thermal and zero-point expansion."]}, "run_times": {"this_property": ["r²SCAN+rVV10 single point with electric field gradients (44 atoms, 120 k-points): 19 s on 16 vCPUs (AMD EPYC).", "r²SCAN+rVV10 single point (44 atoms, 120 k-points): 28 s on 16 vCPUs (AMD EPYC).", "Together these used 13 vCPU-minutes."]}}